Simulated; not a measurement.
{"formula": "Sc10Ga3Sb3", "space_group": "P-62m", "property": "Mössbauer parameters", "of": {"nucleus": "121Sb"}, "method": {"name": "r²SCAN", "program": "dft", "known_error": "In our tests its isomer shifts missed 16 measured ones by 0.5 mm/s on average, and its quadrupole couplings missed 83 measured ones of various elements, three of them Sb's, by 10% in the median."}, "notes": ["The parameters are for atoms at rest. Velocities are for the γ ray of 37.13 keV. The coupling is eQVzz, for the ground level's tabulated quadrupole moment Q of −543 mb (Stone, IAEA, INDC(NDS)-0833, 2021).", "The hyperfine field rests on the calculated magnetic order, leaves out its orbital and dipolar parts, and isn't given as a value. At Sb in Pd₂MnSb it was 15% too large (Phys. Rev. C 13, OSTI 7362589).", "The isomer shift is against InSb, from the density at the nucleus by a straight line that is fitted to the measured shifts of 16 sites. In our tests that line put InSb itself at +0.47 mm/s, and not at zero. How well it ranks similar crystals hasn't been tested.", "Spin–orbit coupling is left out, which can move the gradients at and beside Sb. In our tests it moved some heavy elements' by next to nothing, and Bi's in Bi₂Se₃ by over half.", "The gradients are those of the magnetic state, whose order, uneven filling of the orbitals or slight distortion can give a site a gradient or an asymmetry that the structure's symmetry forbids."], "caution": "The crystal's structure or ground state is in some doubt; see the notes after the results.", "structure": {"cell": {"a": 8.205, "c": 6.008}, "sites": [["Sc", "3f", 0.2393, 0, 0], ["Sc", "3g", 0.7636, 0, 0.5], ["Sc", "4h", "1/3", "2/3", 0.238], ["Ga", "3f", 0.6086, 0, 0], ["Sb", "3g", 0.3977, 0, 0.5]], "relaxed_in": "r²SCAN", "starting_structure": "a calculated one, made by putting other elements into a structure from the Materials Project or the Crystallography Open Database and relaxing it with the learned potential PET-OMat"}, "values": {"sites": {"Sb": {"isomer_shift_mm_per_s": 1.68, "quadrupole_coupling_mm_per_s": -4.83, "Vzz_1e21_V_per_m2": 11.0, "asymmetry": 0.14, "Vzz_axis": "along c", "contact_hyperfine_field_T": null}}}, "ground_state": {"method": "r²SCAN", "program": "dft", "energy_above_hull_meV_per_atom": 0, "magnetic_order": "ferromagnetic", "kind_of_order_is_decided_in_this_method": false}, "notes_on_the_results": {"notes": ["At Sb the calculation gives a contact hyperfine field of −2.9 T, counted as positive along the crystal's net spin moment.", "By Löwdin's projections, Sb's valence shell holds 1.53 s and 3.99 p electrons, of which the p orbital along the axis of Vzz holds 1.27 electrons, and the two across it 1.36 each on average. These counts move charge from anions to cations, so they compare only between sites with like neighbours, and to about 0.03 electron. In our tests an imbalance of under 0.2 electron followed the gradient poorly. In a few test crystals an s electron was worth about −19 mm/s of shift, and a p electron +1.", "The remaining notes are on the crystal's structure and ground state.", "The magnetic order is undecided, since the lowest states are too close to rank with confidence. DFT often gives a metal weak moments that the real one lacks, so this one's may not be real."]}, "run_times": {"this_property": ["r²SCAN single point with electric field gradients, 2 runs (16 atoms, spin-polarised): 58 s (288 k-points) and 1.7 min (704 k-points) on 16 vCPUs (AMD EPYC).", "r²SCAN single point (16 atoms, 288 k-points, spin-polarised): 91 s on 16 vCPUs (AMD EPYC).", "Together these used 67 vCPU-minutes."]}}